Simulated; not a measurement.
{"formula": "YRh2Sn", "space_group": "P6_3/mmc", "property": "orbital make-up of the electronic states", "method": {"name": "r²SCAN, with Löwdin's projections of the states", "program": "our DFT code", "known_error": "In our tests on 61 crystals, our DFT code and VASP agreed within 0.05 eV on a centre and 1 point on a share nine times in ten, but another choice of orbitals often changes a share by 10 to 60% of itself, and typically moves a centre by 0.1 eV, or by 0.3 for an early metal's d and 0.7 for a metal's p."}, "notes": ["Our DFT code projects the states on free atoms' orbitals, made orthogonal by Löwdin's method, and our own script averages over energy, so counts and shares are approximate.", "A shell's centre is the mean energy of the middle 80% of its filled states, over all its element's atoms, and its marks are the means around their 10% and 90% points. Its count includes its share of the bonds, so a formally empty shell has one too.", "Energies are from the Fermi level, and states are counted down to −12 eV, or −17 for Y 4d, Sn 5s and Sn 5p. A shell may have gaps between its marks, so its centre is a mean and needn't be a level. Weight in a distant band can pull a mark far out, and the centre too.", "Densities of states are of both spins, and are converged to about 5%, except beside narrow peaks and in dips. Those at the Fermi level are averaged over about 0.1 eV, so beside a steep edge they take in its tail.", "The rest of the states lies in shells that aren't named, such as most elements' outer s, or in no orbital, as between the atoms. Most metals' empty p shells aren't projected on, so their neighbours' counts and shares take in part of that weight.", "The d shell of Y is wide enough to take in part of the neighbours' states, so its weight in the filled states and at the Fermi level can be too high.", "These states are calculated without spin–orbit coupling, which would split Sn 5p."], "caution": "The crystal's structure or ground state is in some doubt; see the notes after the results.", "values": {"filled_shells": {"Y 4d": {"electrons_per_atom": 1.9, "centre_eV": -2.44, "lower_mark_eV": -5.9, "upper_mark_eV": -0.4}, "Rh 4d": {"electrons_per_atom": 8.5, "centre_eV": -2.19, "lower_mark_eV": -3.9, "upper_mark_eV": -0.8}, "Sn 5s": {"electrons_per_atom": 1.3, "centre_eV": -8.13, "lower_mark_eV": -8.9, "upper_mark_eV": -3.6}, "Sn 5p": {"electrons_per_atom": 2.6, "centre_eV": -3.42, "lower_mark_eV": -4.9, "upper_mark_eV": -0.8}}, "states_at_the_fermi_level_per_eV_per_atom": 0.62, "mean_states_per_eV_per_atom_in_ranges_from_the_fermi_level": {"−1.5 to 0 eV": 1.09, "−0.3 to 0 eV": 0.73, "0 to 0.3 eV": 0.62, "0 to 1.5 eV": 0.44}, "shares_at_the_fermi_level_percent": {"Rh 4d": 39, "Y 4d": 26, "Sn 5p": 20, "Sn 5s": 1, "the rest": 14}, "states_at_the_fermi_level_per_eV_per_atom_of_its_element": {"Y 4d": 0.64, "Rh 4d": 0.48, "Sn 5s": 0.031, "Sn 5p": 0.51}}, "structure": {"cell": {"a": 4.457, "c": 8.997}, "sites": [["Y", "2c", "1/3", "2/3", 0.25], ["Rh", "4f", "1/3", "2/3", 0.5829], ["Sn", "2a", 0, 0, 0]], "relaxed_in": "r²SCAN", "starting_structure": "a calculated one from the Alexandria database"}, "ground_state": {"method": "r²SCAN", "program": "our DFT code", "energy_above_hull_meV_per_atom": 39, "magnetic_order": "none"}, "notes_on_the_results": {"notes": ["Within 1.5 eV of the Fermi level the density of states, per eV and atom and averaged over about 0.1 eV, is highest (1.65) at −1.25 eV. Within 1.5 eV of the Fermi level it is lowest (0.18) at +1.25 eV.", "The remaining notes are on the crystal's structure and ground state.", "The crystal lies 39 meV per atom above another structure of this formula, one from OQMD in space group I4/mmm."]}, "run_times": {"this_property": ["Our DFT code, r²SCAN single point with density of states (8 atoms, 324 k-points, 2,312-point k-mesh for the density of states): 63 s on 4 vCPUs (Intel Xeon)."]}}